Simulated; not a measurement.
{"formula": "Eu", "space_group": "P6_3/mmc", "property": "optical response and colour of a metal", "method": {"name": "r²SCAN", "program": "dft", "known_error": "In our tests on 21 metals, its reflectance near 633 nm missed the measured one by 4 percentage points in the median, but by 19 to 28 in copper, TiN and AuAl₂, and in an earlier test by 38 in VN."}, "notes": ["The spectrum is that of independent particles, without local fields or spin–orbit coupling. The free electrons' damping isn't calculated, but taken as 0.1 eV. The transitions between bands are smeared by 0.1 eV, and their lifetimes, which would smooth peaks and dips, are left out.", "A reflectance is a flat surface's at normal incidence, and the colour is that of its mirror reflection in daylight. They and ε are means over polarisations. The film is free-standing and has that mean ε, and the sunlight is AM1.5G. The sphere is far smaller than the wavelength, and a value for a range is a mean over photon energy.", "The lowest plasmon is taken as the first energy at which ε₁ rises through zero with an ε₂ under 2, or under 5 if that zero is sharp. The strongest peak of energy loss can lie far higher.", "The remaining notes are on the crystal's structure and ground state.", "r²SCAN puts Eu's filled 4f levels too high, which narrows the gap of a compound of divalent Eu or closes it, and its volume can be 5% too small.", "r²SCAN can choose the wrong magnetic order in a metal."], "caution": "Some of these results are doubtful; see the notes after them.", "values": {"unscreened_plasma_energy_of_free_electrons_eV": 1.66, "least_unscreened_plasma_energy_over_polarisations_eV": 1.25, "polarisation_of_plasmon_and_onset": "across c", "lowest_plasmon_eV": 4.87, "interband_onset_eV": null, "width_of_clear_window_above_plasmon_eV": 0.0, "reflectance_percent": {"450 nm": 50, "550 nm": 49, "633 nm": 50, "650 nm": 50}, "permittivity_at_633_nm": {"ε1": -1.6, "ε2": 14}, "interband_ε2": {"0.5 eV": 25, "0.75 eV": 26, "1 eV": 22, "1.25 eV": 20, "1.5 eV": 21, "2 eV": 13, "3 eV": 6.9, "5 eV": 2.0}, "plasmonic_quality_−ε1/ε2_at_633_nm": 0.12, "colour_CIELAB": {"L*": 76, "a*": 1, "b*": -1, "C*": 1}, "sunlight_absorbed_by_an_opaque_piece_percent": 48, "daylight_through_a_10_nm_film_percent": 36, "width_of_hyperbolic_range_eV": 0.0, "absorption_of_a_small_sphere_in_water_um2_per_um3": {"400 to 700 nm": 27, "700 to 1350 nm": 7.0}, "mean_interband_ε2_from_800_to_2500_nm": 22}, "structure": {"cell": {"a": 3.942, "c": 6.344}, "sites": [["Eu", "2c", "1/3", "2/3", 0.25]], "relaxed_in": "r²SCAN", "starting_structure": "a calculated one from the Materials Project"}, "ground_state": {"method": "r²SCAN", "program": "dft", "energy_above_hull_meV_per_atom": 7, "magnetic_order": "antiferromagnetic"}, "notes_on_the_results": {"notes": ["The free electrons' plasma energy is 1.66 eV (1.8 across c and 1.3 along c). The plasmon is given for light polarised across c, where the crystal conducts best. That polarisation's ε₁ first rises through zero at 0.52 eV, but with an ε₂ of 27 that is too damped to count as a plasmon. The lowest zero that is sharp, or has little loss, is the plasmon at 4.87 eV. By axis, the lowest plasmons are: 4.87 eV (a zero at 0.52 eV is too damped) across c and 6.17 eV (a zero at 0.28 eV is too damped) along c.", "Up to 8 eV, the mean ε₂ of the transitions between bands has local peaks of 2.5 at 5.2 eV and 2.3 at 7.5 eV. For light polarised across c, the ε₂ of the transitions between bands is already over 1 at 0.3 eV, the lowest energy that is looked at, so no onset is given. It is over 1 at the plasmon, so no clear window, in which it would stay under 1, opens there.", "At 633 nm, depending on the polarisation, it reflects 51% across c and 49% along c, a contrast of 2 points.", "Between 0.5 and 5 eV, a small sphere of it in water absorbs with its most prominent peak at 4.04 eV, where its cross-section for each volume is 124 μm² per μm³ and ε is −2.9 + 3.0i for the polarisation that absorbs most. The sphere's plasmon needs ε₁ near −3.5 and a small ε₂.", "From 6.17 eV to 6.75 eV, ε₁ is negative for one polarisation and positive for another, and that is the widest of several such stretches. But to count as hyperbolic it has to be larger in size than ε₂ in both, and no such range is 0.05 eV wide. Within that stretch it comes nearest at 6.52 eV, where ε is −0.37 + 1.7i across c and 0.27 + 1.3i along c.", "These are the figures of the magnetic order that is given, and can change much with that order. The plasma energy and colour can be far off if the moments are false. Its magnetic order, with its orbitals, has less symmetry than the structure, and so adds to any difference between polarisations. Domains, or warmth, would average that part out. r²SCAN misplaces the f levels of Eu, so the transitions from or to them are unreliable.", "The remaining notes are on the crystal's structure and ground state.", "In its magnetic order, a distortion shifts atoms by up to 0.08 Å, which is averaged out in the structure that is given.", "r²SCAN puts another form of this element lower, and its energy above the hull is measured from that."]}, "run_times": {"this_property": ["r²SCAN single point with independent-particle optics (4 atoms, 1,734 k-points, 93 empty bands, spin-polarised): 26 min on 16 vCPUs (AMD EPYC)."]}}